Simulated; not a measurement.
{"formula": "CaMgSi2O6", "space_group": "C2/c", "property": "Bader charges", "method": {"name": "r²SCAN, with Bader's analysis of the density", "program": "our DFT code", "known_error": "In our tests on over 100 crystals, our DFT code's and VASP's mean charges of an element differed by 0.01 e in the median, and by about 0.3 e at most, in perchlorates, where our DFT code's match a calculation with all the electrons."}, "notes": ["A Bader charge is not an oxidation state: in a salt it's usually smaller, and in an alloy it also counts how the atoms share the space.", "Our own script averages the atoms' charges, and gives any maximum of the density on a bond between two like atoms of a non-metal or metalloid to those atoms.", "The remaining notes are on the crystal's structure and ground state.", "The gap in r²SCAN is typically 20 to 30% too narrow, by our tests."], "structure": {"cell": {"a": 10.012, "b": 9.699, "c": 5.505, "beta": 110.84}, "sites": [["Ca", "4e", 0, 0.107, 0.25], ["Mg", "4e", 0, 0.7601, 0.25], ["Si", "8f", 0.1996, 0.417, 0.1987], ["O", "8f", 0.1143, 0.2751, 0.1114], ["O", "8f", 0.1272, 0.096, 0.6861], ["O", "8f", 0.1547, 0.4882, 0.4315]], "relaxed_in": "r²SCAN", "starting_structure": "a calculated one from the Materials Project"}, "values": {"mean_charges_e": {"Ca": 1.61, "Mg": 1.76, "Si": 3.33, "O": -1.67}, "mean_basin_volumes_Å3": {"Ca": 11.5, "Mg": 5.5, "Si": 2.8, "O": 17.0}}, "ground_state": {"method": "r²SCAN", "program": "our DFT code", "energy_above_hull_meV_per_atom": 80, "magnetic_order": "none"}, "notes_on_the_results": {"notes": ["The remaining notes are on the crystal's structure and ground state.", "The crystal lies 80 meV per atom above another structure of this formula, a measured one (COD 1000007) in space group C2/c too but with its atoms arranged differently."]}, "run_times": {"this_property": ["Our DFT code, r²SCAN single point with Bader charges (20 atoms, 168 k-points): 9 s on 16 vCPUs (AMD EPYC)."]}}